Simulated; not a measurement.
{"formula": "PbCH5SBr3", "space_group": "Pm", "property": "refractive index and optical absorption", "method": {"name": "r²SCAN by independent particles, moved to HSE06's gap, without excitons, local fields, phonons or spin–orbit coupling", "program": "dft", "known_error": "In our tests on 54 crystals with direct gaps over 1.2 eV, it missed the refractive index measured below the gap by 3% on average, while Abbe numbers were about a quarter too high, and absorption near the edge was often only half the measured."}, "notes": ["Local fields, which are strong in a molecule or a molecular ion, would lower the index most along its bonds, and can halve the birefringence. If p, d or f levels of Pb form a band edge, spin–orbit coupling mixes them, which can shrink the spread between polarisations.", "The onsets share the error of HSE06's gap. In our tests on 56 compounds of Tl, Pb or Bi, HSE06 without spin–orbit coupling missed the measured gap by 0.5 eV on average, and was usually too wide.", "If this is a halide perovskite, its gap with the coupling is far too narrow: in our tests by 0.5 eV with germanium, and in static cubic cells by 1.1 to 2.1 with tin and 1.5 with lead.", "Coordinates of k are in the reciprocal axes of the conventional cell.", "The remaining notes are on the crystal's structure and ground state.", "Without spin–orbit coupling, the gap in r²SCAN of a halide of Tl or Pb is typically about 10% too narrow.", "With spin–orbit coupling a gap in r²SCAN is usually too narrow, so it needn't be nearer the real one than the gap without."], "caution": "Some of these results are doubtful; see the notes after them.", "values": {"refractive_index_at_long_wavelengths": 2.08, "electronic_permittivity": 4.32, "refractive_index_at_589_nm": 2.24, "refractive_index_at_589_nm_by_polarisation": {"at 21° from c": 2.15, "at 16° from a": 2.28, "along b": 2.29}, "birefringence_at_long_wavelengths": 0.103, "birefringence_at_589_nm": 0.132, "abbe_number": null, "onset_of_direct_absorption_at_1_per_μm_eV": 2.57, "onset_above_band_gap_eV": 0.11, "onset_of_direct_absorption_at_10_per_μm_eV": 3.21, "direct_absorption_at_589_nm_per_μm": 0, "efficiency_of_an_ideal_solar_cell_0.5_μm_thick_by_direct_absorption_percent": 11.1}, "structure": {"cell": {"a": 6.012, "b": 6.004, "c": 6.063, "beta": 94.56}, "sites": [["Pb", "1a", 0, 0, 0], ["C", "1b", 0.4207, 0.5, 0.5897], ["H", "1b", 0.5227, 0.5, 0.7458], ["H", "2c", 0.3172, 0.3515, 0.5717], ["H", "2c", 0.7375, 0.3321, 0.4278], ["S", "1b", 0.5941, 0.5, 0.359], ["Br", "1a", 0.4841, 0, 0.023], ["Br", "1a", 0.9628, 0, 0.5051], ["Br", "1b", 0.9922, 0.5, 0.003]], "relaxed_in": "r²SCAN", "starting_structure": "a calculated one from the Alexandria database"}, "ground_state": {"method": "r²SCAN", "program": "dft", "energy_above_hull_meV_per_atom": 4, "magnetic_order": "none"}, "notes_on_the_results": {"notes": ["Every transition is moved up by 0.27 eV, which makes the least direct gap 2.46 eV, as in HSE06. That is also its band gap.", "The transition across r²SCAN's least direct gap, at the zone-boundary point k = (0.5, 0.5, −0.5), is allowed: its Kane energy 2|p|²/m is 2.22 eV, as a mean over polarisations. Another strong transition lies only 0.09 eV higher, and isn't counted.", "Some polarisation reaches 1 per μm at 2.49 eV, and at 2.67 eV all of them do, a spread of 0.18 eV. The first polarisation lies at 16° from c and the last at 13° from a, 88° apart.", "Up to 9 eV, the mean ε₂, smoothed by 0.1 eV, has peaks of 4.7 at 4.8 eV and 3.9 at 6.2 eV.", "The mean index rises by 0.2131 from 656 to 486 nm, for an Abbe number of 5.8, which doesn't count, since the crystal absorbs at or near those wavelengths.", "Sunlight (AM1.5G) offers 6.7 mA/cm² above the band gap of 2.46 eV, of which a film 500 nm thick on a mirror, with no reflection at its front, absorbs 5.6. With only the radiative loss of a perfect absorber with that gap, a film's efficiency would be 11.1%.", "Spin–orbit coupling, which is left out, narrows the least direct gap by 1.22 eV, and may move the onsets by as much. The absorption at 589 nm could then be much stronger. A solar cell's efficiency could be far from this one."]}, "run_times": {"this_property": ["HSE06 single point with band energies (11 atoms, 54 k-points, bands at 3 k-points): 14 s on 16 vCPUs (Intel Xeon).", "r²SCAN single point with independent-particle optics (11 atoms, 90 k-points, 68 bands, k·p interpolation between the k-points): 61 s on 4 vCPUs (Intel Xeon).", "r²SCAN single point with independent-particle optics (11 atoms, 90 k-points, 1 k-point for the optics, 19 empty bands): 24 s on 4 vCPUs (Intel Xeon).", "Together these used 9.4 vCPU-minutes."]}}